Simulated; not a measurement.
{"step": "AlH(acac)* → Al(acac)* + H*", "abbreviations": {"acac": "acetylacetonate, C5H7O2"}, "face": "Rh(111)", "about": "Part of a network of reactions for the thermal atomic layer deposition of Rh on itself. The slab was cut from the crystal at rev-vdW-DF2's lattice (a = 3.811 Å), and is 6.6 Å thick, with its lowest 50% of atoms held. In rev-vdW-DF2's tests of this slab with Cl, CO and an adatom, a finer k-mesh than the energies' moved an energy of adsorption by up to 0.01 eV (0.6%), a wider cell (where the site was the same) by 0.04 eV (2.1%), and more held layers by 0.06 eV (3.0%), where the percentages are of those energies' mean size. The clean slab has no moment in rev-vdW-DF2, but r²SCAN+rVV10 has a magnetic state that is 3 meV an atom lower, which isn't used.", "method": "Plane-wave PAW DFT in our DFT code. rev-vdW-DF2 made the structures and vibrations, from starts that learned potentials proposed, and r²SCAN+rVV10, optB88-vdW and RPBE are single points on those structures. optB88-vdW is close kin to rev-vdW-DF2, so their agreement shows little, and RPBE has no dispersion, so it binds large fragments too weakly. A star marks what is adsorbed. Each fragment is alone in its cell on a clean face, where a film that grows is crowded and rough. Energies are electronic, with no zero-point energy unless they say so. The slab is Rh64, with its lowest 32 atoms held, in a cell of 1.01 nm² by 25 Å, with a dipole correction. Its k-mesh is 2×2 shifted for structures and 3×3 shifted for energies, which are extrapolated from a Gaussian smearing of 0.2 eV. Each energy had a search for lower electronic states. rev-vdW-DF2's also tested for a magnet, and the other methods have spin only where it found one. Wavenumbers are with the slab held still, so by the reduced mass the stretch of a bond to one of its atoms is too low, by up to about half where that atom is much the lighter. Reactants and products are each at their lowest found, and apart, from runs that aren't among those timed here. Atoms count as bonded within 1.22 times the sum of their covalent radii plus 0.1 Å, and hollows of different stacking aren't told apart.", "search": "The learned potential PET-MAD began 18 scans and 40 guesses with the bonds half made, and refined the lowest, which it also tried at 24 other places. Another learned potential climbed from 32 copies of the lowest tops. DFT tried 4 of the lowest paths, and a lower one may exist. Moves between sites and conformers are taken to be faster than the step. One calculator jumped between all these structures, which is the likely cause of any warning on its trajectory's energy.", "known_errors": ["Against 15 barriers of small molecules on Ru, Rh, Ir and NiAl, derived from measurements (three are those of functionals that match molecular beams, one of them RPBE), the mean absolute error was 0.41 eV (46% of the mean size) in rev-vdW-DF2, 0.50 (55%) in r²SCAN+rVV10, 0.35 (39%) in optB88-vdW and 0.16 (18%) in RPBE. On average rev-vdW-DF2 put the 7 from the gas 0.56 eV (77%) too low, the 5 splittings on the surface 0.29 eV (31%) too low and the 3 recombinations 0.28 eV (22%) too high. In rev-vdW-DF2, 29 differences between them of over 0.2 eV (0.87 on average) were 58% off, and 86% had the right sign. So rev-vdW-DF2 missed our pass mark (0.2 eV and 25%, with differences under 50% off and 85% right in sign). RPBE met it. Trends between faces are barely tested. No measured case had a halogen, a precursor or a large ligand, or was on Mo or a silicide.", "In all 26 whole reactions that were checked against tabulated enthalpies (of metal halides, carbonyls and RuO₄), all four methods put the way from the gaseous precursor to the film too far uphill, by a mean 1.6 to 1.9 eV a molecule (47% to 57% of the mean size). Their spread doesn't show this error, and how it's shared among the steps is unknown.", "A random 162 steps were searched again on PET-MAD alone, about three times as hard and from another seed. In rev-vdW-DF2 its top was over 0.1 eV lower (about 14% of a typical barrier) in 24, and that much higher in 11. Only 10 of the lower ones were converged saddles that lead to the products, and those were at most 0.5 eV lower.", "As a test of the program alone, VASP made r²SCAN+rVV10 single points on the same structures for 1099 steps of smaller fragments without spin. Its barriers differed from our DFT code's by a mean 0.004 eV (0.6% of their mean size), and by at most 0.03."], "outcome": "The top is a saddle that was converged on DFT's forces, with a negative curvature along its mode. DFT relaxations from its two sides gave the structures before and after it. Those could stop at 0.05 eV/Å, so either may be a shelf and no true minimum.", "top_above_the_reactants_eV": {"rev-vdW-DF2": 0.07, "r²SCAN+rVV10": 0.1, "optB88-vdW": 0.1, "RPBE": 0.02, "range": "0.08 eV, of values near zero (0.03 eV without RPBE)"}, "reaction_energy_eV": {"rev-vdW-DF2": 0.01, "r²SCAN+rVV10": 0.06, "optB88-vdW": 0.05, "RPBE": 0.02, "range": "0.05 eV, of values near zero (0.05 eV without RPBE)", "signs": "too near zero to tell"}, "rates": {"about": "By transition-state theory, at kT/h over the highest in free energy of the top and the two sides, with no tunnelling, diffusion or count of equivalent paths. Where two fragments meet, a constant is per site, and is to be multiplied by both coverages. The adsorbate's atoms vibrate harmonically on a rigid slab, with imaginary modes and those under 50 cm⁻¹ raised to that, which understates the entropy of what is loosely bound.", "°C": [200, 300, 400], "forward": {"rev-vdW-DF2_zero_point_change_to_the_top_eV": -0.05, "rev-vdW-DF2_prefactor_over_the_top_at_300_°C_per_s": "1.7e+13", "log10_rate_constant_per_s": {"rev-vdW-DF2": [12.9, 13.0, 13.1], "r²SCAN+rVV10": [12.5, 12.7, 12.8], "optB88-vdW": [12.6, 12.7, 12.8], "RPBE": [12.9, 13.0, 13.0], "range": [0.4, 0.3, 0.3], "range_without_RPBE": [0.4, 0.3, 0.3]}}, "backward": {"rev-vdW-DF2_zero_point_change_to_the_top_eV": -0.03, "rev-vdW-DF2_prefactor_over_the_top_at_300_°C_per_s": "1.8e+13", "log10_rate_constant_per_s": {"rev-vdW-DF2": [12.9, 13.0, 13.1], "r²SCAN+rVV10": [13.0, 13.1, 13.1], "optB88-vdW": [13.0, 13.1, 13.1], "RPBE": [13.0, 13.1, 13.1], "range": [0.1, 0.1, 0.0], "range_without_RPBE": [0.1, 0.1, 0.0]}}}, "in_rev-vdW-DF2": {"apart": {"AlH(acac)*": "Al to 3 Rh; H to 1 Rh", "Al(acac)*": "Al to 3 Rh", "H*": "H to 3 Rh"}, "along_the_path": {"before": {"eV_against_the_top_on_the_structures_mesh": -0.06, "parting_Al1–H16_Å": 1.92, "bonded": "Al to 3 Rh; H to 1 Rh"}, "top": {"eV_against_the_top_on_the_structures_mesh": 0.0, "parting_Al1–H16_Å": 2.42, "bonded": "Al to 3 Rh; H to 1 Rh"}, "after": {"eV_against_the_top_on_the_structures_mesh": -0.12, "parting_Al1–H16_Å": 3.17, "bonded": "Al to 3 Rh; H to 3 Rh"}}, "at_the_top": {"bonds_to_the_slab_Å": {"Al1–Rh(s)": [2.38, 2.48, 2.69], "H16–Rh(s)": [1.62]}, "own_bonds_Å": {"C2–C6": 1.49, "Al1–O7": 1.83, "C6–O7": 1.3, "C6–C8": 1.4, "C8–C10": 1.4, "C10–C11": 1.49, "Al1–O15": 1.83, "C10–O15": 1.3}, "bader_charge_e": 1.13, "bader_charges_e": {"Al1": 2.19, "C2": 0.01, "C6": 0.71, "O7": -1.3, "C8": -0.04, "C10": 0.72, "C11": 0.02, "O15": -1.3}, "work_function_eV": {"clean": 5.43, "with_it": 4.0}, "d_band_centre_of_the_bonded_atoms_when_clean_eV": -1.77, "largest_move_of_a_slab_atom_Å": 0.15, "wavenumbers_cm-1": "423i 23 31 40 55 86 124 135 142 166 177 186 232 268 369 393 409 531 545 613 635 696 787 930 935 998 1006 1010 1015 1167 1284 1332 1344 1348 1403 1412 1423 1427 1504 1520 1798 2894 2923 2993 3000 3055 3056 3122", "structure_Å": "Al1 0.00 0.00 1.98; C2 -1.19 3.20 4.11; H3 -1.96 3.38 4.87; H4 -0.23 3.65 4.42; H5 -1.49 3.71 3.17; C6 -1.01 1.76 3.80; O7 0.03 1.48 3.06; C8 -1.92 0.78 4.23; H9 -2.77 1.09 4.83; C10 -1.74 -0.59 3.98; C11 -2.69 -1.61 4.51; H12 -3.39 -1.20 5.25; H13 -3.27 -2.01 3.66; H14 -2.14 -2.46 4.94; O15 -0.77 -1.06 3.25; H16 2.27 -0.65 1.49; Rh(s) -1.40 -0.54 0.01; Rh(s) 1.40 -0.55 0.14; Rh(s) -0.01 1.84 0.02"}}, "run_times": ["a search for a fragment's poses with the learned potential PET-MAD (80 atoms): 619 s on 16 vCPUs (Intel Xeon).", "a search for a step's saddles with the learned potential PET-MAD (80 atoms): 541 s on 16 vCPUs (Intel Xeon).", "rev-vdW-DF2 search for a saddle and its ends in our DFT code, with the learned potential PET-MAD choosing the steps, 2 runs (80 atoms): 875 to 1,152 s each on 16 vCPUs (AMD EPYC, Intel Xeon).", "rev-vdW-DF2 relaxation of a slab in our DFT code (64 atoms): 27 s on 16 vCPUs (AMD EPYC).", "rev-vdW-DF2 single point on a slab in our DFT code, with a search for lower electronic states, 3 runs (64 to 80 atoms): 18 to 275 s each on 16 vCPUs (AMD EPYC).", "r²SCAN+rVV10 single point on a slab in our DFT code, with a search for lower electronic states, 2 runs (64 to 80 atoms): 101 to 242 s each on 16 vCPUs (AMD EPYC).", "optB88-vdW single point on a slab in our DFT code, with a search for lower electronic states, 2 runs (64 to 80 atoms): 40 to 77 s each on 16 vCPUs (AMD EPYC).", "RPBE single point on a slab in our DFT code, with a search for lower electronic states, 2 runs (64 to 80 atoms): 29 to 70 s each on 16 vCPUs (AMD EPYC).", "searches for saddles and their ends with a learned potential, and not DFT (80 atoms): 16 s on one shared H100.", "rev-vdW-DF2 force constants of an adsorbate by finite differences in our DFT code, 3 runs (80 atoms): 430 to 1,388 s each on 16 vCPUs (AMD EPYC, Intel Xeon)."]}